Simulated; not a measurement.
{"formula": "LaYSi3", "space_group": "Cmcm", "property": "orbital make-up of the electronic states", "method": {"name": "r²SCAN, with Löwdin's projections of the states", "program": "our DFT code", "known_error": "In our tests on 61 crystals, our DFT code and VASP agreed within 0.05 eV on a centre and 1 point on a share nine times in ten, but another choice of orbitals often changes a share by 10 to 60% of itself, and typically moves a centre by 0.1 eV, or by 0.3 for an early metal's d and 0.7 for a metal's p."}, "notes": ["Our DFT code projects the states on free atoms' orbitals, made orthogonal by Löwdin's method, and our own script averages over energy, so counts and shares are approximate.", "A shell's centre is the mean energy of the middle 80% of its filled states, over all its element's atoms, and its marks are the means around their 10% and 90% points. Its count includes its share of the bonds, so a formally empty shell has one too.", "Energies are from the Fermi level, and states are counted down to −12 eV, or −17 for La 5d, Y 4d and Si 3p. A shell may have gaps between its marks, so its centre is a mean and needn't be a level. Weight in a distant band can pull a mark far out, and the centre too.", "Densities of states are of both spins, and are converged to about 5%, except beside narrow peaks and in dips. Those at the Fermi level are averaged over about 0.1 eV, so beside a steep edge they take in its tail.", "The rest of the states lies in shells that aren't named, such as most elements' outer s, or in no orbital, as between the atoms. Most metals' empty p shells aren't projected on, so their neighbours' counts and shares take in part of that weight.", "The d shells of La and Y are wide enough to take in part of the neighbours' states, so their weight in the filled states and at the Fermi level can be too high.", "The f shell of La is empty in the free atom, so its count is mixed in from other states, and its weight in the filled states and at the Fermi level depends much on the projection."], "values": {"filled_shells": {"La 5d": {"electrons_per_atom": 2.3, "centre_eV": -2.63, "lower_mark_eV": -8.4, "upper_mark_eV": -0.5}, "La 4f": {"electrons_per_atom": 0.2, "centre_eV": -1.51, "lower_mark_eV": -5.7, "upper_mark_eV": -0.1}, "Y 4d": {"electrons_per_atom": 2.2, "centre_eV": -2.1, "lower_mark_eV": -6.9, "upper_mark_eV": -0.3}, "Si 3p": {"electrons_per_atom": 2.8, "centre_eV": -3.63, "lower_mark_eV": -7.9, "upper_mark_eV": -1.2}}, "states_at_the_fermi_level_per_eV_per_atom": 0.39, "mean_states_per_eV_per_atom_in_ranges_from_the_fermi_level": {"−1.5 to 0 eV": 0.42, "−0.3 to 0 eV": 0.49, "0 to 0.3 eV": 0.37, "0 to 1.5 eV": 0.52}, "shares_at_the_fermi_level_percent": {"Si 3p": 34, "Y 4d": 24, "La 5d": 22, "La 4f": 7, "the rest": 13}, "states_at_the_fermi_level_per_eV_per_atom_of_its_element": {"La 5d": 0.42, "La 4f": 0.14, "Y 4d": 0.47, "Si 3p": 0.22}}, "structure": {"cell": {"a": 4.403, "b": 24.722, "c": 3.967}, "sites": [["La", "4c", 0, 0.0711, 0.25], ["Y", "4c", 0, 0.7974, 0.25], ["Si", "4c", 0, 0.3787, 0.25], ["Si", "4c", 0, 0.4746, 0.25], ["Si", "4c", 0, 0.6789, 0.25]], "relaxed_in": "r²SCAN", "starting_structure": "a calculated one from the Alexandria database"}, "ground_state": {"method": "r²SCAN", "program": "our DFT code", "energy_above_hull_meV_per_atom": 15, "magnetic_order": "none"}, "notes_on_the_results": {"notes": ["Within 1.5 eV of the Fermi level the density of states, per eV and atom and averaged over about 0.1 eV, is highest (0.71) at +1.40 eV. Within 1.5 eV of the Fermi level it is lowest (0.29) at −1.30 eV."]}, "run_times": {"this_property": ["Our DFT code, r²SCAN single point with density of states (10 atoms, 576 k-points, 3,825-point k-mesh for the density of states): 43 s on 16 vCPUs (AMD EPYC)."]}}